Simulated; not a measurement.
{"formula": "Y2ZrInN", "space_group": "P4/mmm", "property": "relaxed structure and formation energy", "method": {"name": "r²SCAN", "program": "dft", "known_error": "On compounds other than oxides and halides in our tests, it missed measured formation enthalpies by 0.06 eV per atom and volumes by 1.6% on average. Its competing phases and elements may have used any of our builds. Put on one zero, their energies agreed within 0.13 meV per atom in nine of ten, but about one magnetic run in fifty ended in another state."}, "notes": ["A learned potential took the relaxation's first steps, and DFT finished it. No distortion of lower symmetry was looked for, except any that an order of spins or orbitals brings, so the crystal may be unstable against one.", "The hull is built from a list of measured and predicted phases of these elements, in the same method. Most of those were relaxed by a learned potential and then loosely by DFT, which in a few left the potential's cell as it was.", "In our tests the cohesive energies of 22 transition metals missed by 0.4 eV per atom on average, and a compound carries its elements' errors in proportion.", "The states at the Fermi level are averaged over about 0.1 eV.", "Our list of phases has no other structure of this formula, so none was compared.", "r²SCAN can give a metal moments that are too large, or that the real one lacks, and can choose the wrong order."], "values": {"formation_energy_eV_per_atom": -1.074, "energy_above_hull_meV_per_atom": 65, "cohesive_energy_eV_per_atom": 5.3, "band_gap_eV": 0.0, "states_at_fermi_level_per_eV_per_atom": 0.38, "unenhanced_sommerfeld_coefficient_mJ_per_K2_per_mol_of_atoms": 0.91, "density_g_per_cm3": 6.31, "volume_Å3_per_atom": 20.95, "magnetic_order": "antiferromagnetic", "kind_of_order_is_decided_in_this_method": true, "net_moment_μB_per_formula_unit": 0.0, "dimensions_of_bonding": 3, "is_polar": false, "nearest_neighbours_Å": {"Zr–N": 2.24, "Y–N": 2.42, "Y–In": 3.3}, "neighbours": {"Y": "2 N at 2.42 Å (180° apart), 4 Zr at 3.30 Å, 4 In at 3.30 Å and 4 Y at 3.42 Å", "Zr": "2 N at 2.24 Å (180° apart), 8 Y at 3.30 Å and 4 In at 3.42 Å", "In": "8 Y at 3.30 Å and 4 Zr at 3.42 Å [cuboctahedron]", "N": "2 Zr at 2.24 Å and 4 Y at 2.42 Å [NZr₂Y₄ octahedron]"}, "lowest_mixture_of_other_formulas": [{"formula": "Y3InN", "space_group": "Pm-3m", "share_of_atoms": 0.667, "formation_energy_eV_per_atom": -1.178, "structure_is_by_analogy": true}, {"formula": "Zr3InN", "space_group": "Cmcm", "share_of_atoms": 0.333, "formation_energy_eV_per_atom": -1.06, "structure_is_by_analogy": true}], "energy_above_that_mixture_meV_per_atom": 65}, "structure": {"cell": {"a": 4.839, "c": 4.474}, "sites": [["Y", "2e", 0, 0.5, 0.5], ["Zr", "1a", 0, 0, 0], ["In", "1c", 0.5, 0.5, 0], ["N", "1b", 0, 0, 0.5]], "relaxed_in": "r²SCAN", "before_relaxation": {"source": "a calculated one from the Alexandria database", "space_group": "P4/mmm", "cell": {"a": 4.828, "c": 4.533}, "sites": [["Y", "2e", 0, 0.5, 0.5], ["Zr", "1a", 0, 0, 0], ["In", "1c", 0.5, 0.5, 0], ["N", "1b", 0, 0, 0.5]]}}, "notes_on_the_results": {"notes": ["The formation energy is relative to hcp Y (ferromagnetic in r²SCAN, unlike the real metal; the moments lower that metal by about 40 meV per Y atom), ω-Zr (lower in r²SCAN than its usual form), tetragonal In and N₂ molecules."]}, "run_times": {"relaxation_and_ground_state": ["The learned potential PET-MAD, first guess at the structure, which DFT may not use (5 atoms): 20 s on 4 vCPUs (Intel Xeon).", "r²SCAN single point, 10 runs: from 5 s (5 atoms, 288 k-points, light settings) to 25 s (10 atoms, 400 k-points, spin-polarised) on 4 vCPUs (AMD EPYC), summing to 2.0 min.", "r²SCAN relaxation (5 atoms, 360 k-points, spin-polarised, 5 steps): 18 s on 4 vCPUs (AMD EPYC).", "r²SCAN relaxation (5 atoms, 800 k-points, spin-polarised, 5 steps): 12 s on 16 vCPUs (AMD EPYC).", "r²SCAN single point with band energies (10 atoms, 400 k-points, bands at 128 k-points, spin-polarised): 13 s on 16 vCPUs (AMD EPYC).", "Together these used 17 vCPU-minutes."]}}